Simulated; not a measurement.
{"series": "Guests put into the same voids of amorphous Ta₇₅Si₂₅, in which only the guest changes", "guest": "Bi", "host": "amorphous Ta₇₅Si₂₅", "what": "One extra Bi atom, put in turn into each cell's roomiest void and the roomiest that lies 4.5 Å or more from that, and the lowest way that was found out of the place in which it comes to rest. That can be the site of a host atom, which it has pushed away. These are single hops, often uphill or with neighbours moving too, and not a path across the film.", "method": "Plane-wave PAW DFT in our DFT code, in neutral cells at the host's own lattice, with a Gaussian smearing of 0.1 eV and no vibrational terms. r²SCAN relaxed the atoms to about 0.025 eV/Å, and ran climbing-image elastic bands to 0.06, at the one k-point (¼, ¼, ¼) and without the program's default test that a top has only one unstable direction. Its energies are single points with a search for lower electronic states, on a shifted 2×2×2 mesh, with a smooth cutoff centred on 510 eV, and are extrapolated to no smearing. PBEsol and RPBE have the same structures, scaled to the host's volume in that functional, with no relaxation or search of their own, so a very low barrier can come out negative. They start from r²SCAN's state, or for a foreign guest from V to Ni afresh, with a moment on it.", "search": "The learned potential PET-MAD-S 1.6 let the guest fall, up to six times, to any lower state that it found within 2 Å or behind a barrier under 0.3 eV. It then pulled it in up to 16 directions until it rested in a well 2 Å or more away, and relaxed up to six of those paths. r²SCAN ran up to four of the lowest. From r²SCAN's start, another learned potential then made bands to up to 32 points around the guest, and r²SCAN ran up to three of the lowest. Where r²SCAN met a lower start, both searches proposed again from there, for up to six rounds in all. r²SCAN's lowest band from the last start that moves the guest 1.8 Å or more is given, with any that ends in a well preferred.", "definitions": "The solution energy is the cell's with the guest, less the host's and that of an atom of the guest's element. Where the host relaxed to a lower state once the guest was taken out, that state is the reference (host_settled_by_eV). The barrier is the path's top over its start, and the top over the element is the sum of those two. Any settling of the glass along the path counts in its top and end. An element's reference is its crystal, relaxed in each functional: rhombohedral Bi. A rate is (kT/h) exp(−barrier/kT), with that prefactor assumed, for a guest that is already at the start. It ignores the hop back, and so is no rate of diffusion. Neighbours lie within 0.45 Å of the sum of the two covalent radii. Charges and volumes are Bader's, and are null where the program warned of unstable basins at or beside the guest, and for Be, whose charges proved erratic. Moments are Hirshfeld's, and in a host that is otherwise no magnet a small one on the cell alone may be an artefact. atoms_near lists those within 3.6 Å of the guest, by their x, y and z from it in Å. band is at the one k-point, and gives each image's distance of the guest from its start in Å, and its energy in eV. Of the other bands, an unfinished one was usually stopped as too high, so its top is no saddle, and one to no well ends under 0.05 eV below its top. band's_warnings are the program's own codes. estimated_change_at_a_relaxed_volume_eV comes from the pressures and the bulk modulus, and isn't included in any value.", "lab_check": "This missed its check. It rests on three loose measurements of Cu's activation energy, with a mark of 25% on average. The last probably includes the energy of solution, and our mean top over the element is 58% under it. We found no value that we could use for amorphous Ta–N, Ta–Si–N, Ti–Si–N, W–N or a carbide. In 32 scored cases in metallic glasses the same barrier was on average 53% off, and too low in all. So these single hops' barriers and rates shouldn't be taken for those of long-range diffusion. No solution energy was checked.", "known_errors": "Sites differ, so in nitrides and carbides a case's mean solution energy has a standard error of about 0.24 eV (34% of its typical size), and its mean barrier one of 0.23 eV (18%). In other hosts those are 0.16 eV (26%) and 0.18 eV (16%). A missed path leaves a barrier too high, and a missed site leaves a solution energy too high and usually its barrier too low. A settling of the glass that no run exposed counts as binding, and leaves a solution energy too low. The later rounds of the search lowered the first round's top by over 0.1 eV in 161 of 791 voids. In 5% of hops the motion across the top is chiefly the host's, so the barrier of the guest's own step may differ. In 15 cases, a search twice as hard from another seed moved 90 solution energies by a mean of 0.24 eV (31% of their mean size): 22 down and 14 up by over 0.1 eV, and at worst by 2.0. It moved 88 barriers by a mean of 0.29 eV (22% of their mean size): 22 down and 24 up by over 0.1 eV, and at worst by 2.5. It moved those 15 cases' mean barriers by a mean of 0.16 eV (12% of their mean size). Going from the one k-point to the mesh moved 1309 barriers of voids and vacancies by a mean of 0.05 eV (5% of their mean size), and a 3×3×3 mesh then moved 16 voids' barriers by a mean of 0.02 eV (1% of their mean size). VASP's r²SCAN, on the same structures, differed from 23 barriers by a mean of 0.005 eV (0.5% of their mean size). The test of a top's order left 13 voids' barriers unchanged, 12 of them in metallic glasses. Three more, in trial cells of nitrides, gave no comparison, as the repeat found a lower start. No larger cell was tried.", "the_host": {"cells": "3 periodic cells with no surface, chosen from four or five for a low energy and no strong Bragg peak, though so small a cell can be partly ordered or demixed. Learned potentials quenched them from the melt (NEP89, under 1 GPa, at about 4 and 60 K/ps). The learned PET-MAD-S 1.6 annealed each briefly and kept whichever of 770 or more local disturbances, swaps of unlike atoms among them, lowered it, and r²SCAN relaxed it to about zero stress. Such a glass can still settle further, and a deposited film can be more porous, less pure or crystalline.", "atoms_in_a_cell": {"Si": 25, "Ta": 75}, "in_r²SCAN_without_spin": {"density_g_cm3": 13.92, "one_cell's_rough_bulk_modulus_GPa": 210, "states_at_the_Fermi_level_per_eV_and_atom": 0.59, "mean_Bader_charges_e": {"Si": -1.31, "Ta": 0.44}}}, "over_the_voids": {"solution_energy_eV": {"count": 6, "mean": {"r²SCAN": 2.91, "PBEsol": 2.65, "RPBE": 2.93}, "r²SCAN's_range": [1.86, 4.26], "r²SCAN's_standard_error": 0.4, "methods'_agreement_beyond_0.05_eV": {"on_each_member's_sign": {"agree": 6, "disagree": 0}, "on_each_pair's_order": {"agree": 13, "disagree": 0, "too_close_to_tell": 2}}}, "barrier_eV": {"count": 6, "mean": {"r²SCAN": 2.22, "PBEsol": 2.15, "RPBE": 2.0}, "r²SCAN's_range": [0.98, 3.55], "r²SCAN's_standard_error": 0.45, "methods'_agreement_beyond_0.05_eV": {"on_each_member's_sign": {"agree": 6, "disagree": 0}, "on_each_pair's_order": {"agree": 14, "disagree": 1}}}, "top_over_the_element_eV": {"count": 6, "mean": {"r²SCAN": 5.13, "PBEsol": 4.8, "RPBE": 4.92}, "r²SCAN's_range": [3.05, 7.23], "r²SCAN's_standard_error": 0.59, "methods'_agreement_beyond_0.05_eV": {"on_each_member's_sign": {"agree": 6, "disagree": 0}, "on_each_pair's_order": {"agree": 15, "disagree": 0}}}}, "voids": [{"cell": 1, "took_the_site_of_a_host_atom": "Ta", "solution_energy_eV": {"r²SCAN": 3.99, "PBEsol": 3.65, "RPBE": 3.87}, "barrier_eV": {"r²SCAN": 0.98, "PBEsol": 1.06, "RPBE": 0.86}, "top_over_the_element_eV": {"r²SCAN": 4.97, "PBEsol": 4.71, "RPBE": 4.73}, "end_over_start_eV": {"r²SCAN": -0.52, "PBEsol": -0.42, "RPBE": -0.45}, "log10_of_the_hop's_rate_per_s": {"100 °C": {"r²SCAN": -0.4, "PBEsol": -1.4, "RPBE": 1.2, "spread": 2.6}, "400 °C": {"r²SCAN": 5.8, "PBEsol": 5.2, "RPBE": 6.7, "spread": 1.5}}, "in_r²SCAN": {"start's_distance_from_the_void_Å": 2.5, "at_the_start": {"neighbours": {"Si": {"count": 2, "shortest_Å": 2.84, "mean_Å": 2.87}, "Ta": {"count": 10, "shortest_Å": 2.72, "mean_Å": 3.03}}, "charge_e": -0.51, "volume_Å³": 22.3, "moment_μB": 0.0, "atoms_near": "Ta -2.12 1.32 -1.08; Ta 1.41 -2.05 1.29; Si -1.05 -1.71 2.00; Ta 2.38 1.36 0.81; Ta 0.50 -1.55 -2.36; Si 0.21 2.89 -0.21; Ta 0.72 0.32 2.93; Ta -2.09 -1.20 -1.89; Ta 1.61 1.68 -2.08; Ta 2.98 -0.71 -0.85; Ta -3.17 -0.57 0.83; Ta -1.11 2.49 1.92"}, "host_atoms_displaced_over_1_Å_at_the_start": {"Ta": 2}, "rise_in_the_cell's_pressure_on_insertion_GPa": 3.29, "estimated_change_at_a_relaxed_volume_eV": {"solution_energy": -0.28, "barrier": -0.16}, "at_the_top": {"neighbours": {"Si": {"count": 1, "shortest_Å": 2.71, "mean_Å": 2.71}, "Ta": {"count": 9, "shortest_Å": 2.66, "mean_Å": 3.02}}, "charge_e": -0.75, "volume_Å³": 23.6, "moment_μB": 0.0, "atoms_near": "Ta 1.93 0.52 1.76; Si -0.78 -2.56 -0.43; Ta -0.30 1.04 -2.50; Ta -2.55 -0.72 -0.74; Ta -0.91 0.86 2.56; Ta 2.07 -1.95 -0.43; Ta -0.04 2.80 0.71; Ta 0.32 -1.68 2.94; Si 1.27 2.82 -1.50; Ta 3.17 1.21 -0.65"}, "moving_most_across_the_top": "Ta, 2.7 Å from the guest", "at_the_end": {"neighbours": {"Si": {"count": 1, "shortest_Å": 2.65, "mean_Å": 2.65}, "Ta": {"count": 9, "shortest_Å": 2.75, "mean_Å": 2.92}}, "charge_e": -0.86, "volume_Å³": 22.9, "moment_μB": 0.0}, "jump_Å": 2.84, "neighbours_left_behind": 7, "other_atoms_that_moved_over_1_Å": ["Si 2.4", "Ta 2.3", "Ta 1.3", "Ta 1.0"], "band": [[0.0, 0.0], [0.2, 0.57], [1.1, 0.8], [1.7, 1.06], [2.1, 0.78], [2.0, 0.66], [1.7, 0.31], [2.0, 0.91], [2.3, 0.24], [2.7, -0.21], [2.8, -0.46]], "other_bands'_tops_eV": ["1.41", "1.48", "1.37 (unfinished)", "1.95 (unfinished)"], "moved_with_spin": false, "rise_in_the_cell's_pressure_from_start_to_top_GPa": 0.86}}, {"cell": 1, "took_the_site_of_a_host_atom": "Si", "solution_energy_eV": {"r²SCAN": 4.26, "PBEsol": 3.82, "RPBE": 4.06}, "barrier_eV": {"r²SCAN": 2.96, "PBEsol": 2.95, "RPBE": 2.82}, "top_over_the_element_eV": {"r²SCAN": 7.23, "PBEsol": 6.77, "RPBE": 6.88}, "end_over_start_eV": {"r²SCAN": 2.08, "PBEsol": 2.06, "RPBE": 2.02}, "log10_of_the_hop's_rate_per_s": {"100 °C": {"r²SCAN": -27.1, "PBEsol": -27.0, "RPBE": -25.1, "spread": 2.0}, "400 °C": {"r²SCAN": -9.0, "PBEsol": -8.9, "RPBE": -7.9, "spread": 1.1}}, "in_r²SCAN": {"start's_distance_from_the_void_Å": 1.9, "at_the_start": {"neighbours": {"Ta": {"count": 9, "shortest_Å": 2.75, "mean_Å": 2.89}}, "charge_e": -0.84, "volume_Å³": 23.0, "moment_μB": 0.0, "atoms_near": "Ta 0.70 0.23 2.65; Ta -0.54 2.52 -0.99; Ta 1.44 -2.18 0.97; Ta -2.40 0.20 -1.40; Ta -0.76 -2.51 -1.18; Ta 1.30 -0.50 -2.58; Ta 2.18 2.02 -0.15; Ta -1.64 -1.18 2.28; Ta -2.07 1.98 1.27; Si 0.38 2.78 1.82; Si -0.82 1.11 -3.13; Si 3.20 0.17 1.35; Si -3.02 -1.79 0.18"}, "host_atoms_displaced_over_1_Å_at_the_start": {"Si": 1, "Ta": 2}, "rise_in_the_cell's_pressure_on_insertion_GPa": 3.6, "estimated_change_at_a_relaxed_volume_eV": {"solution_energy": -0.33, "barrier": -0.09}, "at_the_top": {"neighbours": {"Si": {"count": 1, "shortest_Å": 2.94, "mean_Å": 2.94}, "Ta": {"count": 9, "shortest_Å": 2.67, "mean_Å": 2.95}}, "charge_e": -0.82, "volume_Å³": 23.3, "moment_μB": 0.0, "atoms_near": "Ta 1.83 1.43 1.31; Ta 0.59 -2.04 -1.63; Ta -1.34 1.18 -2.00; Ta -0.33 0.00 2.70; Si -2.80 -0.89 -0.16; Ta 2.49 -1.32 0.85; Ta -0.89 2.67 1.15; Ta 0.01 -2.75 1.56; Ta 2.09 0.48 -2.40; Ta 0.59 3.16 -1.17"}, "moving_most_across_the_top": "the guest", "at_the_end": {"neighbours": {"Si": {"count": 1, "shortest_Å": 2.65, "mean_Å": 2.65}, "Ta": {"count": 10, "shortest_Å": 2.67, "mean_Å": 3.0}}, "charge_e": null, "moment_μB": 0.0}, "jump_Å": 2.42, "neighbours_left_behind": 4, "other_atoms_that_moved_over_1_Å": ["Ta 1.9", "Si 1.6", "Ta 1.3"], "band": [[0.0, 0.0], [0.0, -0.03], [0.1, 0.17], [0.1, 0.61], [0.4, 1.69], [0.7, 2.68], [1.1, 3.13], [1.4], [1.8, 3.09], [2.2, 2.53], [2.4, 2.35]], "other_bands'_tops_eV": ["3.71 (unfinished)", "4.08 (unfinished)", "4.35 (unfinished)", "4.44 (unfinished)"], "moved_with_spin": false, "rise_in_the_cell's_pressure_from_start_to_top_GPa": 0.47}}, {"cell": 2, "took_the_site_of_a_host_atom": "Si", "solution_energy_eV": {"r²SCAN": 2.41, "PBEsol": 2.14, "RPBE": 2.44}, "barrier_eV": {"r²SCAN": 3.05, "PBEsol": 3.07, "RPBE": 2.73}, "top_over_the_element_eV": {"r²SCAN": 5.47, "PBEsol": 5.21, "RPBE": 5.17}, "end_over_start_eV": {"r²SCAN": 2.6, "PBEsol": 2.7, "RPBE": 2.41}, "log10_of_the_hop's_rate_per_s": {"100 °C": {"r²SCAN": -28.4, "PBEsol": -28.6, "RPBE": -24.0, "spread": 4.6}, "400 °C": {"r²SCAN": -9.7, "PBEsol": -9.9, "RPBE": -7.3, "spread": 2.6}}, "in_r²SCAN": {"start's_distance_from_the_void_Å": 2.0, "at_the_start": {"neighbours": {"Si": {"count": 1, "shortest_Å": 2.98, "mean_Å": 2.98}, "Ta": {"count": 9, "shortest_Å": 2.73, "mean_Å": 2.91}}, "charge_e": -0.88, "volume_Å³": 23.3, "moment_μB": 0.0, "atoms_near": "Ta 1.24 -2.41 0.28; Ta -1.39 -1.32 -2.00; Ta -2.25 1.66 -0.37; Ta 1.02 -0.18 2.64; Ta -0.05 1.13 -2.63; Ta 0.54 2.86 -0.06; Ta 2.81 0.72 0.36; Si -0.61 1.94 2.18; Ta 2.19 -0.80 -2.09; Ta -2.43 -1.81 0.96; Si -0.94 -3.43 -0.45"}, "host_atoms_displaced_over_1_Å_at_the_start": {"Si": 1}, "rise_in_the_cell's_pressure_on_insertion_GPa": 2.93, "estimated_change_at_a_relaxed_volume_eV": {"solution_energy": -0.22, "barrier": -0.18}, "at_the_top": {"neighbours": {"Si": {"count": 1, "shortest_Å": 2.98, "mean_Å": 2.98}, "Ta": {"count": 9, "shortest_Å": 2.65, "mean_Å": 3.11}}, "charge_e": -0.53, "volume_Å³": 24.8, "moment_μB": 0.0, "atoms_near": "Ta 1.82 -1.06 1.60; Ta -1.82 1.08 -1.74; Ta 1.23 1.80 -1.82; Si -2.95 -0.23 0.28; Ta -1.69 -2.53 -0.12; Ta -1.58 -0.96 2.46; Ta -2.15 1.91 1.55; Ta 1.72 -2.82 -0.81; Ta 3.34 -0.02 -0.79; Si 1.01 3.34 0.04; Ta -0.62 -1.91 -2.90; Si 0.15 -3.09 1.76"}, "moving_most_across_the_top": "the guest", "at_the_end": {"neighbours": {"Si": {"count": 1, "shortest_Å": 2.95, "mean_Å": 2.95}, "Ta": {"count": 9, "shortest_Å": 2.7, "mean_Å": 2.98}}, "charge_e": -0.7, "volume_Å³": 23.8, "moment_μB": 0.0}, "jump_Å": 2.55, "neighbours_left_behind": 6, "other_atoms_that_moved_over_1_Å": ["Si 2.7"], "band": [[0.0, 0.0], [0.1, 0.31], [0.2, 1.47], [0.2, 2.53], [0.3, 2.79], [0.4, 2.71], [0.9, 2.98], [1.5, 3.18], [2.0, 2.98], [2.3, 2.76], [2.5, 2.68]], "other_bands'_tops_eV": ["3.84 (unfinished)", "3.89 (unfinished)", "4.72 (unfinished)", "5.42 (unfinished)", "5.51 (unfinished)"], "moved_with_spin": false, "rise_in_the_cell's_pressure_from_start_to_top_GPa": 1.04}}, {"cell": 2, "took_the_site_of_a_host_atom": "Si", "solution_energy_eV": {"r²SCAN": 2.41, "PBEsol": 2.33, "RPBE": 2.53}, "barrier_eV": {"r²SCAN": 3.55, "PBEsol": 3.24, "RPBE": 3.17}, "top_over_the_element_eV": {"r²SCAN": 5.96, "PBEsol": 5.58, "RPBE": 5.7}, "end_over_start_eV": {"r²SCAN": 2.2, "PBEsol": 2.05, "RPBE": 1.92}, "log10_of_the_hop's_rate_per_s": {"100 °C": {"r²SCAN": -35.0, "PBEsol": -30.9, "RPBE": -29.9, "spread": 5.1}, "400 °C": {"r²SCAN": -13.4, "PBEsol": -11.1, "RPBE": -10.6, "spread": 2.8}}, "in_r²SCAN": {"start's_distance_from_the_void_Å": 1.7, "at_the_start": {"neighbours": {"Ta": {"count": 9, "shortest_Å": 2.72, "mean_Å": 2.88}}, "charge_e": -0.92, "volume_Å³": 23.3, "moment_μB": 0.0, "atoms_near": "Ta 2.10 0.60 -1.62; Ta -0.94 -1.98 1.62; Ta -2.00 1.77 0.89; Ta 1.28 2.25 1.19; Ta -2.39 -1.00 -1.23; Ta 2.41 -1.55 0.53; Ta 0.17 -2.80 -0.95; Ta 0.13 2.67 -1.35; Ta 0.31 0.33 3.00; Si -2.37 1.70 -1.70; Si -3.22 -0.51 1.32; Si 0.88 -1.19 -3.26"}, "host_atoms_displaced_over_1_Å_at_the_start": {"Si": 3}, "rise_in_the_cell's_pressure_on_insertion_GPa": 3.12, "estimated_change_at_a_relaxed_volume_eV": {"solution_energy": -0.25, "barrier": -0.08}, "at_the_top": {"neighbours": {"Si": {"count": 1, "shortest_Å": 2.91, "mean_Å": 2.91}, "Ta": {"count": 10, "shortest_Å": 2.72, "mean_Å": 3.03}}, "charge_e": -0.69, "volume_Å³": 23.2, "moment_μB": 0.0, "atoms_near": "Ta 1.87 -1.34 -1.45; Ta -2.68 -0.38 0.42; Ta -0.08 1.39 -2.46; Ta -0.48 -1.10 2.60; Si 1.24 2.03 1.68; Ta -1.29 1.54 2.15; Ta -1.41 -1.70 -2.08; Si 2.48 0.05 1.93; Ta 2.79 1.43 -0.35; Ta -0.48 3.15 0.07; Ta 2.19 -2.21 1.10; Ta -0.57 -3.45 0.30"}, "moving_most_across_the_top": "Si, 3.7 Å from the guest", "at_the_end": {"neighbours": {"Ta": {"count": 9, "shortest_Å": 2.8, "mean_Å": 3.01}}, "charge_e": -0.67, "volume_Å³": 23.9, "moment_μB": 0.0}, "jump_Å": 2.88, "neighbours_left_behind": 5, "other_atoms_that_moved_over_1_Å": ["Ta 2.4", "Ta 1.6", "Ta 1.3", "Ta 1.1", "Ta 1.1", "Ta 1.1", "Ta 1.1"], "band": [[0.0, 0.0], [0.5, 0.68], [1.3, 2.24], [1.9, 3.16], [2.3, 3.38], [2.5, 2.99], [2.7, 2.86], [2.8, 2.59], [2.8, 2.47], [2.9, 2.31], [2.9, 2.14]], "other_bands'_tops_eV": ["3.40", "3.42", "4.16 (unfinished)", "4.18 (unfinished)", "4.90 (unfinished)"], "moved_with_spin": false, "rise_in_the_cell's_pressure_from_start_to_top_GPa": 0.47}}, {"cell": 3, "solution_energy_eV": {"r²SCAN": 1.86, "PBEsol": 1.61, "RPBE": 2.06}, "barrier_eV": {"r²SCAN": 1.2, "PBEsol": 1.23, "RPBE": 0.96}, "top_over_the_element_eV": {"r²SCAN": 3.05, "PBEsol": 2.84, "RPBE": 3.02}, "end_over_start_eV": {"r²SCAN": 0.95, "PBEsol": 0.92, "RPBE": 0.72}, "log10_of_the_hop's_rate_per_s": {"100 °C": {"PBEsol": -3.7, "RPBE": 0.0}, "400 °C": {"r²SCAN": 4.2, "PBEsol": 3.9, "RPBE": 6.0, "spread": 2.1}}, "in_r²SCAN": {"start's_distance_from_the_void_Å": 3.1, "at_the_start": {"neighbours": {"Ta": {"count": 9, "shortest_Å": 2.69, "mean_Å": 2.92}}, "charge_e": -0.89, "volume_Å³": 23.9, "moment_μB": 0.0, "atoms_near": "Ta -1.31 -1.14 -2.05; Ta 2.63 0.19 0.72; Ta 0.67 1.46 2.36; Ta -1.07 2.59 -0.74; Ta -2.83 -0.62 0.43; Ta 1.94 -1.04 -1.98; Ta 0.01 -2.94 0.41; Si -1.86 1.35 2.03; Ta -0.96 -1.19 2.67; Ta 1.90 2.19 -1.21"}, "host_atoms_displaced_over_1_Å_at_the_start": {"Si": 1, "Ta": 1}, "rise_in_the_cell's_pressure_on_insertion_GPa": 2.76, "estimated_change_at_a_relaxed_volume_eV": {"solution_energy": -0.2, "barrier": -0.11}, "at_the_top": {"neighbours": {"Ta": {"count": 9, "shortest_Å": 2.77, "mean_Å": 2.97}}, "charge_e": -0.82, "volume_Å³": 25.0, "moment_μB": 0.0, "atoms_near": "Ta 0.14 1.99 -1.93; Ta -1.66 -1.96 -1.18; Ta 1.93 0.34 2.05; Ta 0.37 -2.14 1.93; Ta 0.71 -1.43 -2.56; Ta -2.45 -1.02 1.49; Ta 2.95 -0.75 -0.35; Ta -2.84 1.23 -0.18; Ta -0.69 3.01 0.63; Si -0.80 -0.03 3.15"}, "moving_most_across_the_top": "Ta, 7.1 Å from the guest", "at_the_end": {"neighbours": {"Ta": {"count": 9, "shortest_Å": 2.77, "mean_Å": 2.98}}, "charge_e": -0.73, "volume_Å³": 24.8, "moment_μB": 0.0}, "jump_Å": 1.95, "neighbours_left_behind": 3, "other_atoms_that_moved_over_1_Å": ["Si 2.3", "Ta 1.4", "Ta 1.3", "Si 1.2", "Si 1.1"], "band": [[0.0, 0.0], [0.0, 0.39], [0.2, 0.77], [0.8, 1.06], [1.3, 0.73], [1.6, 0.55], [1.6, 0.69], [1.7, 0.84], [1.7, 1.15], [1.8, 0.96], [1.9, 0.71]], "other_bands'_tops_eV": ["1.94 (unfinished)", "2.38 (unfinished)", "2.42 (unfinished)", "2.62 (unfinished)"], "moved_with_spin": false, "rise_in_the_cell's_pressure_from_start_to_top_GPa": 0.67}}, {"cell": 3, "took_the_site_of_a_host_atom": "Si", "doubts": ["Some of these results are doubtful; see the notes after them."], "solution_energy_eV": {"r²SCAN": 2.53, "PBEsol": 2.36, "RPBE": 2.59}, "barrier_eV": {"r²SCAN": 1.58, "PBEsol": 1.37, "RPBE": 1.44}, "top_over_the_element_eV": {"r²SCAN": 4.12, "PBEsol": 3.72, "RPBE": 4.04}, "end_over_start_eV": {"r²SCAN": 1.56, "PBEsol": 1.38, "RPBE": 1.44}, "log10_of_the_hop's_rate_per_s": {"100 °C": {"r²SCAN": -8.5, "PBEsol": -5.6, "RPBE": -6.6, "spread": 2.9}, "400 °C": {"r²SCAN": 1.3, "PBEsol": 2.9, "RPBE": 2.3, "spread": 1.6}}, "in_r²SCAN": {"start's_distance_from_the_void_Å": 2.3, "at_the_start": {"neighbours": {"Si": {"count": 1, "shortest_Å": 2.8, "mean_Å": 2.8}, "Ta": {"count": 9, "shortest_Å": 2.71, "mean_Å": 2.84}}, "charge_e": -0.9, "volume_Å³": 22.3, "moment_μB": 0.0, "atoms_near": "Ta -2.15 -1.63 0.25; Ta -0.07 2.68 -0.62; Ta 2.70 -0.09 0.52; Si 1.77 -1.71 -1.34; Ta -2.26 0.75 -1.49; Ta 0.88 0.60 2.65; Ta 0.71 -2.70 0.71; Ta -1.63 1.70 1.69; Ta 1.20 0.59 -2.61; Ta -0.71 -1.95 -2.11"}, "host_atoms_displaced_over_1_Å_at_the_start": {"Si": 1}, "rise_in_the_cell's_pressure_on_insertion_GPa": 3.14, "estimated_change_at_a_relaxed_volume_eV": {"solution_energy": -0.26, "barrier": -0.01}, "at_the_top": {"neighbours": {"Si": {"count": 1, "shortest_Å": 2.92, "mean_Å": 2.92}, "Ta": {"count": 11, "shortest_Å": 2.64, "mean_Å": 3.03}}, "charge_e": -0.78, "volume_Å³": 23.1, "moment_μB": 0.0, "atoms_near": "Ta 2.21 0.80 -1.19; Ta -1.57 -0.75 2.12; Ta -0.74 -2.66 -0.27; Ta -2.23 1.59 0.49; Ta 0.55 2.49 1.34; Si 2.47 -1.57 -0.03; Ta -0.76 0.59 -2.90; Ta 2.61 0.39 1.81; Ta 1.06 -1.85 -2.43; Ta -2.82 -0.95 -1.47; Ta -0.47 2.94 -1.49; Ta 1.19 -2.33 2.21"}, "moving_most_across_the_top": "the guest", "at_the_end": {"neighbours": {"Si": {"count": 1, "shortest_Å": 3.03, "mean_Å": 3.03}, "Ta": {"count": 10, "shortest_Å": 2.65, "mean_Å": 2.97}}, "charge_e": -0.77, "volume_Å³": 22.7, "moment_μB": 0.0}, "jump_Å": 2.18, "neighbours_left_behind": 3, "other_atoms_that_moved_over_1_Å": ["Ta 1.2"], "band": [[0.0, 0.0], [0.1, 0.21], [0.1, 0.54], [0.2, 0.61], [0.3, 0.98], [0.6, 1.35], [0.9, 1.57], [1.4, 1.65], [1.9, 1.67], [2.2, 1.61]], "other_bands'_tops_eV": ["1.67", "1.67", "3.04", "2.06 (unfinished)"], "moved_with_spin": false, "rise_in_the_cell's_pressure_from_start_to_top_GPa": 0.08}, "notes_on_the_results": {"doubts": ["The end lies under 0.05 eV below the top, on the band or in the single points, so the guest may fall straight back."]}}], "run_times": ["a search for paths on the learned potential PET-MAD-S 1.6 (101 atoms): 4,760 s on 16 vCPUs (AMD EPYC).", "r²SCAN relaxations and elastic bands in our DFT code, for a guest in a void, 12 runs (101 atoms): 65 to 174 s each on one H100.", "searches for saddles and their ends with a learned potential, and not DFT, 6 runs (101 atoms): 13 to 71 s each on one shared H100.", "searches for lower electronic states, and single points in r²SCAN, PBEsol and RPBE, in our DFT code, 7 runs (100 to 101 atoms): 52 to 148 s each on one H100.", "r²SCAN relaxation of an element's crystal in our DFT code (2 atoms): 18 s on 8 vCPUs (AMD EPYC).", "PBEsol relaxation of an element's crystal in our DFT code (2 atoms): 12 s on 8 vCPUs (AMD EPYC).", "RPBE relaxation of an element's crystal in our DFT code (2 atoms): 13 s on 8 vCPUs (AMD EPYC).", "searches for lower electronic states, and single points in r²SCAN, PBEsol and RPBE, in our DFT code, 2 runs (100 atoms): 44 to 47 s each on one H200."]}